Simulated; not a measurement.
{"formula": "La8RhCu2", "space_group": "C2/m", "property": "optical response and colour of a metal", "method": {"name": "r²SCAN", "program": "dft", "known_error": "In our tests on 21 metals, its reflectance near 633 nm missed the measured one by 4 percentage points in the median, but by 19 to 28 in copper, TiN and AuAl₂, and in an earlier test by 38 in VN."}, "notes": ["The spectrum is that of independent particles, without local fields or spin–orbit coupling. The free electrons' damping isn't calculated, but taken as 0.1 eV. The transitions between bands are smeared by 0.1 eV, and their lifetimes, which would smooth peaks and dips, are left out.", "A reflectance is a flat surface's at normal incidence, and the colour is that of its mirror reflection in daylight. They and ε are means over polarisations. The film is free-standing and has that mean ε, and the sunlight is AM1.5G. The sphere is far smaller than the wavelength, and a value for a range is a mean over photon energy.", "r²SCAN misplaces the f levels of La, so the transitions from or to them are unreliable.", "The lowest plasmon is taken as the first energy at which ε₁ rises through zero with an ε₂ under 2, or under 5 if that zero is sharp. The strongest peak of energy loss can lie far higher. Over 8 eV ε₁ often grazes zero, so the plasmon can be many eV wide, and another zero could have counted. Its energy hasn't been tested against measurement."], "values": {"unscreened_plasma_energy_of_free_electrons_eV": 2.55, "least_unscreened_plasma_energy_over_polarisations_eV": 2.27, "polarisation_of_plasmon_and_onset": "in the direction in which the crystal conducts best", "lowest_plasmon_eV": 10.73, "interband_onset_eV": null, "reflectance_percent": {"450 nm": 56, "550 nm": 64, "633 nm": 65, "650 nm": 65}, "permittivity_at_633_nm": {"ε1": -9.7, "ε2": 23}, "interband_ε2": {"0.5 eV": 83, "0.75 eV": 62, "1 eV": 50, "1.25 eV": 43, "1.5 eV": 35, "2 eV": 22, "3 eV": 11, "5 eV": 5.2}, "plasmonic_quality_−ε1/ε2_at_633_nm": 0.43, "colour_CIELAB": {"L*": 84, "a*": -1, "b*": 6, "C*": 6}, "sunlight_absorbed_by_an_opaque_piece_percent": 35, "daylight_through_a_10_nm_film_percent": 22, "width_of_hyperbolic_range_eV": 0.0, "absorption_of_a_small_sphere_in_water_um2_per_um3": {"400 to 700 nm": 17, "700 to 1350 nm": 3.8}, "mean_interband_ε2_from_800_to_2500_nm": 52}, "structure": {"cell": {"a": 18.441, "b": 5.151, "c": 6.946, "beta": 99.5}, "sites": [["La", "4i", 0.0865, 0, 0.4391], ["La", "4i", 0.1633, 0, 0.9631], ["La", "4i", 0.2994, 0, 0.6575], ["La", "4i", 0.4678, 0, 0.2036], ["Rh", "2a", 0, 0, 0], ["Cu", "4i", 0.3082, 0, 0.2531]], "relaxed_in": "r²SCAN", "starting_structure": "a calculated one from the Alexandria database"}, "ground_state": {"method": "r²SCAN", "program": "dft", "energy_above_hull_meV_per_atom": 41, "magnetic_order": "none"}, "notes_on_the_results": {"notes": ["The free electrons' plasma energy is 2.55 eV (2.8 along b, 2.6 at 33° from c and 2.3 at 43° from a). The plasmon is given for light polarised in the direction in which the crystal conducts best. That polarisation's ε₁ first rises through zero at 0.79 eV, but with an ε₂ of 52 that is too damped to count as a plasmon. The lowest zero that is sharp, or has little loss, is the plasmon at 10.73 eV.", "For light polarised in the direction in which the crystal conducts best, the ε₂ of the transitions between bands is already over 1 at 0.3 eV, the lowest energy that is looked at, so no onset is given. A clear window, in which it stays under 1 just above the plasmon, is looked for only where the plasmon lies under 5 eV.", "At 633 nm, depending on the polarisation, the reflectance runs from 63 to 67%, a contrast of 3 points by the unrounded values.", "The absorption of a small sphere of it in water has no strong, clear peak between 0.5 and 5 eV, but rises to 102 μm² per μm³ by 5 eV. The sphere's plasmon needs ε₁ near −3.5 and a small ε₂.", "From 0.3 eV, the lowest energy that is looked at, to 1.10 eV, ε₁ is negative for one polarisation and positive for another. But to count as hyperbolic it has to be larger in size than ε₂ in both, and no such range is 0.05 eV wide. Within that stretch it comes nearest at 0.42 eV, where ε is −13 + 96i nearly perpendicular to the ab plane and 16 + 113i at 3° from a."]}, "run_times": {"this_property": ["r²SCAN single point with independent-particle optics (11 atoms, 200 k-points, 100-point k-mesh for the optics, 262 bands, k·p interpolation between the k-points): 1.7 min on 16 vCPUs (Intel Xeon)."]}}